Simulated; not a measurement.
{"formula": "Ba2CaP2", "space_group": "P2_1/c", "property": "Seebeck coefficient against doping and temperature", "of": {"carriers": "electrons"}, "method": {"name": "Boltzmann equation at a constant relaxation time, on HSE06's bands with spin–orbit coupling, as our own script fitted them to its levels and r²SCAN's", "program": "The DFT code and BoltzTraP2 26.3.1", "known_error": "In our only tests with gaps over 1 eV in r²SCAN, on three oxides and TiCoSb, whose gaps reach 2.2 eV, it fell short of all 14 measured coefficients, typically by a third."}, "notes": ["BoltzTraP2 interpolated the bands from 186 k-points that symmetry leaves distinct, and misses further points near the edges by about 1 meV.", "Each mass is that of one parabolic band with as many electrons and the same conductivity or Seebeck coefficient.", "The values without an axis are for grains of all orientations side by side. In so low a symmetry the axes are the conductivity's principal ones, which are found anew at each doping and temperature.", "While one sign of carrier conducts, the coefficient depends on how the relaxation time changes with energy, and not on its length. The second set of values has scattering in proportion to the density of states, which in doped crystals missed measurements by more, nearly always falling short, and sometimes had the wrong sign.", "The highest power factor is sought among the dopings of 10¹⁷ to 10²¹ per cm³ that give the coefficient the carriers' own sign, and leave the Fermi level within 0.5 eV of the gap.", "Doping only moves the Fermi level in the static crystal's bands, which is crude at 10²¹ per cm³. Phonon drag and polarons are left out, and whether the crystal can be so doped or so heated isn't calculated.", "The remaining notes are on the crystal's structure and ground state.", "The gap in r²SCAN+rVV10 is typically 20 to 30% too narrow, by our tests."], "caution": "Some of these results are doubtful; see the notes after them.", "values": {"net_doping_per_cm3": [1e+18, 1e+19, 1e+20, 1e+21], "seebeck_coefficient_microvolt_per_K": {"300 K": [-558, -360, -169, -36], "600 K": [-634, -436, -240, -73], "900 K": [-679, -481, -284, -103]}, "seebeck_coefficient_with_scattering_by_density_of_states_microvolt_per_K": {"300 K": [-527, -330, -140, 17], "600 K": [-590, -392, -195, -10], "900 K": [-629, -431, -233, -42]}, "seebeck_coefficient_by_axis_microvolt_per_K": {"best conducting": {"300 K": [-554, -356, -165, -30], "600 K": [-627, -429, -233, -60], "900 K": [-669, -471, -274, -88]}, "second": {"300 K": [-563, -365, -174, -59], "600 K": [-651, -453, -259, -105], "900 K": [-705, -507, -311, -132]}, "third": {"300 K": [-576, -378, -182, -32], "600 K": [-641, -443, -246, -76], "900 K": [-687, -489, -292, -114]}}, "conductivity_over_relaxation_time_1e18_per_ohm_m_s": {"300 K": [0.024, 0.24, 2.4, 17], "600 K": [0.022, 0.22, 2.1, 15], "900 K": [0.017, 0.17, 1.7, 12]}, "conductivity_over_relaxation_time_by_axis_1e18_per_ohm_m_s": {"best conducting": {"300 K": [0.051, 0.51, 4.9, 33], "600 K": [0.043, 0.43, 4.1, 27], "900 K": [0.033, 0.33, 3.2, 22]}, "second": {"300 K": [0.013, 0.13, 1.3, 11], "600 K": [0.012, 0.12, 1.2, 10], "900 K": [0.011, 0.11, 1.0, 8.9]}, "third": {"300 K": [0.01, 0.1, 1.1, 7.8], "600 K": [0.0098, 0.098, 0.97, 7.0], "900 K": [0.0081, 0.081, 0.79, 5.9]}}, "fermi_level_above_the_conduction_band_bottom_eV": {"300 K": [-0.11, -0.05, 0.02, 0.2], "600 K": [-0.27, -0.15, -0.02, 0.17], "900 K": [-0.46, -0.28, -0.09, 0.14]}, "conductivity_mass_in_electron_masses": {"300 K": [1.2, 1.2, 1.2, 1.6], "600 K": [1.3, 1.3, 1.3, 1.9], "900 K": [1.6, 1.6, 1.7, 2.3]}, "seebeck_mass_in_electron_masses": {"300 K": [1.7, 1.6, 1.6, 1.2], "600 K": [1.5, 1.5, 1.5, 1.3], "900 K": [1.4, 1.4, 1.4, 1.2]}, "highest_power_factor_over_relaxation_time_1e10_W_per_m_K2_s": {"300 K": 6.9, "600 K": 14, "900 K": 18}, "doping_at_that_power_factor_per_cm3": {"300 K": 1e+20, "600 K": 2e+20, "900 K": 4e+20}, "seebeck_coefficient_at_that_power_factor_microvolt_per_K": {"300 K": -154, "600 K": -169, "900 K": -180}, "gap_of_these_bands_eV": 2.18}, "structure": {"cell": {"a": 9.844, "b": 8.286, "c": 8.182, "beta": 97.67}, "sites": [["Ba", "4e", 0.0726, 0.2264, 0.0342], ["Ba", "4e", 0.3221, 0.6577, 0.943], ["Ca", "4e", 0.3758, 0.0934, 0.8509], ["P", "4e", 0.127, 0.5631, 0.2392], ["P", "4e", 0.4063, 0.1124, 0.1996]], "relaxed_in": "r²SCAN+rVV10", "starting_structure": "a calculated one from the Alexandria database"}, "ground_state": {"method": "r²SCAN+rVV10", "program": "dft", "energy_above_hull_meV_per_atom": 0, "magnetic_order": "none"}, "notes_on_the_results": {"notes": ["The bands are r²SCAN's, corrected by a fit to HSE06's own levels at 35 k-points. Near the edges the fit misses a point that is left out of it by about 7 meV, on average.", "The bands have a gap of 2.18 eV, against a gap of 1.80 eV in r²SCAN with spin–orbit coupling.", "Within 0.3 eV of their bottom, the conduction bands have minima at Γ (one valley). Near the valence band's top the fit misses one of HSE06's own levels by 25 meV."]}, "run_times": {"this_property": ["r²SCAN single point (20 atoms, 18 k-points): 13 s on 4 vCPUs (AMD EPYC).", "r²SCAN single point (20 atoms, 60 k-points): 13 s on 16 vCPUs (AMD EPYC).", "r²SCAN single point with band energies (20 atoms, 18 k-points, bands at 44 k-points): 14 s on 16 vCPUs (AMD EPYC).", "r²SCAN single point with band energies, 2 runs (20 atoms, 18 k-points): 17 s (bands at 5 k-points) and 23 s (bands at 9 k-points) on 4 vCPUs (AMD EPYC).", "r²SCAN+SOC single point with band energies, 6 runs (20 atoms, 18 k-points): from 16 s (bands at 16 k-points) to 62 s (bands at 75 k-points) on 16 vCPUs, summing to 3.7 min.", "Gaussian-process model of a hybrid's correction to the bands, 3 runs: 2 to 3 s each on 4 vCPUs (Intel Xeon), summing to 7 s.", "HSE06+SOC single point with band energies, 3 runs (20 atoms, 8 k-points, light settings): from 2.3 min (bands at 12 k-points) to 4.6 min (bands at 9 k-points) on 32 vCPUs (Intel Xeon), summing to 9.4 min.", "BoltzTraP2, band interpolation and Boltzmann transport (20 atoms, 29 bands, 186 irreducible k-points): 4 s on 4 vCPUs (Intel Xeon).", "BoltzTraP2, band interpolation and search for valleys (20 atoms, 29 bands, 186 irreducible k-points): 2 s on 4 vCPUs (Intel Xeon).", "Together these used 6.2 vCPU-hours."]}}